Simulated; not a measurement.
{"formula": "AgTeSe", "space_group": "R3m", "property": "electric field gradients and quadrupole couplings", "method": {"name": "r²SCAN+rVV10", "program": "dft", "known_error": "In our tests on 74 crystals, 83 quadrupole couplings of various elements lay typically 10% from the measured ones, and within 25% four times in five, though small ones can be far off."}, "notes": ["The gradients are for atoms at rest. Vzz is the tensor's principal value of largest size.", "Spin–orbit coupling is left out, which can move the gradients at and beside Te. In our tests it moved some heavy elements' by next to nothing, and Bi's in Bi₂Se₃ by over half."], "caution": "Some of these results are doubtful; see the notes after them.", "values": {"sites": {"Ag": {"Vzz_1e21_V_per_m2": -0.59, "asymmetry": 0.0, "Vzz_axis": "along c"}, "Te": {"Vzz_1e21_V_per_m2": 53.7, "asymmetry": 0.0}, "Se": {"Vzz_1e21_V_per_m2": 32.4, "asymmetry": 0.0}}}, "structure": {"cell": {"a": 4.213, "c": 15.979}, "sites": [["Ag", "3a", 0, 0, 0], ["Te", "3a", 0, 0, 0.4301], ["Se", "3a", 0, 0, 0.5871]], "relaxed_in": "r²SCAN+rVV10", "starting_structure": "a calculated one from the Alexandria database"}, "ground_state": {"method": "r²SCAN+rVV10", "program": "dft", "energy_above_hull_meV_per_atom": 47, "magnetic_order": "none"}, "notes_on_the_results": {"notes": ["By Löwdin's projections, Ag's d orbitals hold 9.80 electrons, and dxy + dx²−y² − (dxz + dyz)/2 − dz² is −0.02, with z along the axis of Vzz. These counts move charge from anions to cations, so they compare only between sites with like neighbours, and to about 0.03 electron. A positive imbalance makes Vzz more positive, but uneven p orbitals, which aren't counted, often outweigh it.", "At Te and Se, a coarser mesh of k-points may change the gradient by up to a quarter, or by 0.04 × 10²¹ V/m² where it is small."]}, "run_times": {"this_property": ["r²SCAN+rVV10 single point with electric field gradients, 2 runs (3 atoms): 13 s (5,292 k-points) and 25 s (16,000 k-points) on 16 vCPUs (AMD EPYC).", "r²SCAN+rVV10 single point (3 atoms, 2,560 k-points): 34 s on 4 vCPUs (AMD EPYC).", "Together these used 12 vCPU-minutes."]}}